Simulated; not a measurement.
{"material": "amorphous Hf₈₂Ta₁₈ oxide", "family": "optical oxide films and glasses", "design": {"base": "Hf", "second": "Ta", "second_percent": 18, "third": null, "third_percent": 0, "fourth": null, "fourth_percent": 0}, "nominal_atomic_percent": {"Hf": 26.54, "O": 67.64, "Ta": 5.83}, "method": "One cell of this glass, which learned potentials quenched from the melt and DFT then relaxed. One cell's values scatter about the glass's. Springs kept the hot anions from pairing. So fast a quench leaves more disorder than a real glass has, and the composition may really crystallise or unmix. VASP then calculated the cells in r²SCAN+rVV10 at one k-point, without spin. A learned potential proposes how the ions follow a strain or a field, and directions in which it slides are pinned. That can leave one cell's modulus a fifth too high. The moduli are Voigt's averages, an upper bound. Neighbours are counted within 1.32 times the cation's usual distance to its three nearest anions, and their means are over the cations. The mean bond length averages each kind of bond's median. The formation energy is from the elements' crystals and molecules, with no correction. The electrons' responses are plain r²SCAN's. The spectrum is of independent electrons on a finer mesh, with the empty bands raised by HSE06's shift. Tauc's line is fitted where α is 30,000 to 200,000 per cm, and no gap is given where it ends well below the cells' lowest transitions. The index is at 633 nm, from ε∞ in a finite field, with that spectrum's dispersion.", "check_against_measurements": {"summary": "Against measurements on dense films and bulk glasses of oxides and oxynitrides, this method's mean error, and its root-mean-square error in a change, were: density 1% low and 5% (45 cases); Young's modulus 18% low and 21% (29 cases); index 1% high and 3% (34 cases); dielectric constant κ 3% low and 37% (76 cases); Tauc gap 13% low and 23% (31 cases, and 1 with no value). Over amorphous materials of all sorts, they were 1% high and 2% for 50 bond lengths, and 1% high and 13% for 53 coordination numbers. No formation energy or thermal conductivity was compared.", "properties": {"density": {"bar": "met", "least_change_taken_as_resolved": "12%"}, "Young's modulus": {"bar": "missed, with an error in a change of 21% (23% among films), against a bar of 11% and 64% for predicting no change", "least_change_taken_as_resolved": "26%"}, "refractive index": {"bar": "missed, with an error in a change of 4.1% among films, against a bar of 3.5% and 19% for predicting no change", "least_change_taken_as_resolved": "7%"}, "dielectric constant κ": {"bar": "missed, with an error in a change of 37% (45% among films), against a bar of 15% and 90% for predicting no change", "least_change_taken_as_resolved": "57%"}, "Tauc gap": {"bar": "missed, with an error in a change of 23%, against a bar of 9% and 39% for predicting no change", "least_change_taken_as_resolved": "26%"}, "mean bond length": {"bar": "missed, with an error in a change of 2.7% among films, against a bar of 2% and 22% for predicting no change", "least_change_taken_as_resolved": "4%"}, "mean coordination number": {"bar": "missed, with an error in a change of 13% (15% among films), against a bar of 10% and 69% for predicting no change", "least_change_taken_as_resolved": "17%"}}}, "atoms_in_the_cell": {"Hf": 27, "O": 69, "Ta": 6}, "density_g_per_cm3": 9.148, "youngs_modulus_gpa": 147.462, "mean_coordination": 6.333, "mean_bond_length_angstrom": 2.076, "formation_energy_ev_per_atom": -3.592, "static_dielectric_constant": 18.19, "refractive_index": 2.101, "tauc_gap_ev": 5.02, "bulk_modulus_gpa": 135.266, "shear_modulus_gpa": 55.929, "electronic_dielectric_constant": 4.275, "hse06_gap_between_levels_at_gamma_ev": 5.074, "failures": [], "structure_from_the_learned_potential": {"cubic_cell_side_angstrom": 10.861, "positions_angstrom": {"Hf": [[0.144, 8.392, 0.721], [4.701, 7.235, 7.264], [6.261, 4.21, 8.17], [8.47, 10.792, 4.563], [9.065, 4.912, 0.098], [3.396, 8.244, 2.692], [8.884, 2.69, 2.361], [6.577, 1.75, 10.316], [2.814, 4.03, 7.057], [8.664, 7.961, 7.333], [3.95, 2.253, 2.921], [0.701, 3.524, 4.743], [5.816, 10.004, 1.912], [0.851, 0.612, 6.628], [6.271, 7.02, 10.335], [6.378, 5.72, 2.515], [9.787, 4.472, 7.688], [1.048, 5.701, 2.097], [1.07, 2.453, 1.635], [6.528, 8.055, 4.683], [3.921, 4.436, 0.019], [3.852, 5.074, 4.335], [1.462, 5.942, 9.251], [9.126, 5.638, 4.587], [1.402, 8.864, 8.236], [7.779, 9.785, 9.969], [3.055, 0.39, 0.458]], "O": [[10.706, 2.325, 3.363], [8.216, 8.966, 5.578], [4.896, 1.001, 1.658], [2.458, 8.716, 4.5], [1.34, 1.667, 10.557], [4.975, 4.104, 2.717], [6.997, 9.771, 3.543], [7.11, 2.311, 8.391], [7.132, 0.227, 0.694], [1.274, 7.848, 10.116], [4.989, 8.637, 8.771], [6.394, 8.795, 0.323], [9.817, 3.919, 5.634], [10.104, 1.425, 1.112], [7.804, 6.867, 3.648], [8.783, 0.881, 9.715], [2.067, 5.434, 0.343], [7.56, 6.107, 0.735], [3.227, 2.834, 0.915], [4.788, 0.425, 6.809], [4.758, 8.679, 5.759], [4.56, 2.906, 7.531], [2.839, 10.011, 7.152], [6.621, 3.692, 6.203], [5.528, 6.118, 4.363], [3.779, 9.436, 1.111], [8.069, 4.744, 8.983], [0.54, 9.419, 6.232], [5.447, 5.998, 8.8], [6.417, 0.011, 8.939], [8.057, 4.442, 3.079], [5.448, 7.841, 2.664], [7.916, 1.414, 3.38], [10.192, 10.021, 3.686], [4.931, 1.066, 4.462], [7.817, 7.826, 9.216], [10.803, 5.114, 3.635], [2.6, 7.245, 7.961], [1.497, 2.52, 6.432], [5.57, 3.554, 10.069], [10.285, 6.538, 1.076], [1.159, 7.969, 2.44], [8.942, 6.023, 6.609], [6.653, 7.284, 6.663], [4.209, 5.438, 6.475], [10.569, 7.776, 8.05], [1.061, 10.236, 0.602], [4.507, 0.993, 9.948], [0.432, 10.853, 8.556], [2.934, 6.245, 2.931], [10.598, 4.024, 1.252], [9.607, 9.593, 10.849], [2.342, 1.027, 2.357], [4.033, 3.149, 5.018], [2.071, 4.907, 5.334], [10.389, 7.291, 4.742], [0.94, 4.829, 7.603], [9.764, 2.467, 7.941], [7.998, 3.132, 0.534], [8.651, 9.988, 7.977], [4.304, 9.89, 3.48], [7.279, 1.011, 6.092], [2.15, 0.448, 5.045], [9.795, 0.735, 6.065], [5.015, 5.98, 0.758], [2.811, 10.094, 9.554], [3.037, 4.595, 9.045], [10.45, 5.216, 9.569], [2.095, 3.686, 3.025]], "Ta": [[3.757, 10.358, 5.25], [8.502, 1.06, 7.666], [0.496, 8.78, 4.452], [10.67, 0.486, 10.434], [5.526, 2.153, 6.02], [4.423, 10.437, 8.574]]}}, "structure_relaxed_by_dft": {"cubic_cell_side_angstrom": 10.836, "positions_angstrom": {"Hf": [[0.129, 8.386, 0.737], [4.679, 7.213, 7.247], [6.246, 4.208, 8.143], [8.461, 10.758, 4.551], [9.039, 4.916, 0.108], [3.402, 8.218, 2.679], [8.865, 2.676, 2.357], [6.579, 1.764, 10.298], [2.805, 4.012, 7.046], [8.641, 7.936, 7.32], [3.938, 2.246, 2.907], [0.7, 3.505, 4.733], [5.81, 9.99, 1.908], [0.879, 0.594, 6.612], [6.239, 7.014, 10.308], [6.369, 5.702, 2.51], [9.77, 4.47, 7.679], [1.044, 5.696, 2.1], [1.07, 2.456, 1.619], [6.518, 8.038, 4.675], [3.905, 4.438, 0.01], [3.846, 5.054, 4.332], [1.442, 5.941, 9.227], [9.103, 5.612, 4.585], [1.394, 8.843, 8.216], [7.746, 9.757, 9.946], [3.04, 0.384, 0.44]], "O": [[10.677, 2.311, 3.351], [8.2, 8.952, 5.573], [4.879, 1.006, 1.635], [2.472, 8.699, 4.492], [1.348, 1.654, 10.519], [4.974, 4.084, 2.719], [6.987, 9.751, 3.536], [7.094, 2.309, 8.363], [7.125, 0.236, 0.697], [1.246, 7.84, 10.096], [4.991, 8.607, 8.76], [6.372, 8.781, 0.328], [9.797, 3.895, 5.63], [10.074, 1.436, 1.098], [7.794, 6.854, 3.646], [8.741, 0.886, 9.694], [2.058, 5.438, 0.345], [7.528, 6.102, 0.741], [3.21, 2.842, 0.91], [4.77, 0.435, 6.78], [4.739, 8.67, 5.759], [4.558, 2.901, 7.521], [2.799, 10.049, 7.133], [6.619, 3.691, 6.175], [5.513, 6.117, 4.351], [3.777, 9.41, 1.1], [8.049, 4.737, 8.97], [0.54, 9.382, 6.222], [5.414, 5.979, 8.782], [6.397, 0.009, 8.907], [8.036, 4.43, 3.065], [5.445, 7.833, 2.662], [7.884, 1.414, 3.383], [10.171, 9.988, 3.655], [4.941, 1.057, 4.438], [7.799, 7.792, 9.201], [10.775, 5.088, 3.627], [2.61, 7.245, 7.943], [1.506, 2.501, 6.427], [5.554, 3.551, 10.046], [10.241, 6.532, 1.082], [1.16, 7.942, 2.444], [8.909, 6.0, 6.597], [6.637, 7.266, 6.654], [4.2, 5.417, 6.454], [10.556, 7.711, 8.036], [1.057, 10.212, 0.609], [4.487, 0.991, 9.904], [0.419, 10.825, 8.538], [2.924, 6.22, 2.932], [10.567, 4.022, 1.252], [9.578, 9.581, 10.813], [2.333, 1.023, 2.332], [4.014, 3.125, 5.018], [2.064, 4.893, 5.324], [10.371, 7.261, 4.742], [0.94, 4.83, 7.576], [9.752, 2.466, 7.938], [7.969, 3.127, 0.534], [8.645, 9.95, 7.973], [4.303, 9.874, 3.453], [7.271, 0.998, 6.08], [2.127, 0.449, 4.985], [9.782, 0.711, 6.057], [4.994, 5.977, 0.767], [2.8, 10.047, 9.526], [3.025, 4.595, 9.02], [10.433, 5.18, 9.561], [2.094, 3.671, 3.022]], "Ta": [[3.747, 10.345, 5.215], [8.497, 1.048, 7.648], [0.505, 8.751, 4.431], [10.632, 0.481, 10.403], [5.527, 2.145, 6.002], [4.417, 10.41, 8.547]]}}, "run_times": ["melt and quench on the learned potential PET-MAD-S 1.6, 6 runs (102 atoms): 4,979 to 10,414 s each on 4 vCPUs (AMD EPYC).", "r²SCAN+rVV10 relaxation in VASP, 6 runs (102 atoms): 305 to 1,358 s each on 16 vCPUs (AMD EPYC, Intel Xeon).", "r²SCAN response to a field in VASP, 4 runs (102 atoms): 1,003 to 1,669 s each on 16 vCPUs (AMD EPYC, Intel Xeon).", "r²SCAN+rVV10 force constants in VASP, 4 runs (102 atoms): 524 to 686 s each on 16 vCPUs (AMD EPYC, Intel Xeon).", "r²SCAN+rVV10 elastic constants in VASP, 6 runs (102 atoms): 824 to 1,293 s each on 16 vCPUs (AMD EPYC, Intel Xeon).", "HSE06 levels in VASP, 4 runs (102 atoms): 230 to 317 s each on 16 vCPUs (AMD EPYC, Intel Xeon).", "r²SCAN optical spectrum in VASP, 4 runs (102 atoms): 534 to 1,131 s each on 16 vCPUs (AMD EPYC, Intel Xeon)."]}